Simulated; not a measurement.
{"formula": "SrPt2O6", "space_group": "P-31m", "property": "magnetic moments under pressure", "method": {"name": "r²SCAN, from cells of slightly less and more volume with the shape and atoms relaxed, at 0 K", "program": "dft", "known_error": "In our tests of r²SCAN on three strongly magnetic metals, the net moment's fall with pressure was within 12% of the measured one in two of them, but three times too small in YFe₂, and in 29 crystals whose d ln m/d ln V was 1 or more, another meta-GGA found no magnetic order in half, and typically differed by a factor of two in the rest."}, "notes": ["The values leave out spin–orbit coupling.", "The remaining notes are on the crystal's structure and ground state.", "Without a U, r²SCAN can turn an insulating oxide or halide with moments into a metal.", "The magnetic orders were compared without spin–orbit coupling, which is strong on Pt, and can change which is lowest.", "r²SCAN can give a metal moments that are too large, or that the real one lacks, and can choose the wrong order."], "structure": {"cell": {"a": 5.247, "c": 5.334}, "sites": [["Sr", "1a", 0, 0, 0], ["Pt", "2d", "1/3", "2/3", 0.5], ["O", "6k", 0.3731, 0, 0.298]], "relaxed_in": "r²SCAN", "starting_structure": "a calculated one from the Alexandria database"}, "values": {"log_moment_slope_with_log_volume": 0.27, "hydrostatic_bulk_modulus_GPa": 91.2}, "ground_state": {"method": "r²SCAN", "program": "dft", "energy_above_hull_meV_per_atom": 52, "magnetic_order": "antiferromagnetic"}, "notes_on_the_results": {"notes": ["With 2% less and more volume (steps of 0.02 in ln V), and the shape and atoms relaxed, in the same magnetic order, the pressure changes by +1.89 and −1.76 GPa, which is a bulk modulus of 91.2 GPa. Each 1% of volume changes a by 0.14% and c by 0.72%.", "The integral of the spin density's size, which is 0.22 μB per atom, changes by −0.59% when squeezed and by +0.51% when stretched, so d ln m/d ln V is 0.27.", "The remaining notes are on the crystal's structure and ground state.", "Spin–orbit coupling takes the ground state's density of states at the Fermi level from 0.13 to 0.39 per eV per atom."]}, "run_times": {"this_property": ["r²SCAN relaxation in a fixed cell, 5 runs (18 atoms, 196 k-points, spin-polarised): from 9 s (1 step) to 18 s (4 steps) on 16 vCPUs (AMD EPYC), summing to 77 s."]}}